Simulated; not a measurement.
{"formula": "Na4ScU3N8", "space_group": "R-3m", "property": "electric field gradients and quadrupole couplings", "method": {"name": "r²SCAN", "program": "dft", "known_error": "In our tests on 74 crystals, none a known magnet or with a U, 83 quadrupole couplings lay typically 10% from the measured ones, but small ones can be far off, and in four salts with nearly degenerate d orbitals Fe's Mössbauer splittings were mostly 1.6 to 3 times too large."}, "notes": ["The gradients are for atoms at rest. Vzz is the tensor's principal value of largest size. A coupling is the size of eQVzz/h, for the isotope's tabulated quadrupole moment Q (Stone, IAEA, INDC(NDS)-0833, 2021). A site's number counts its element's sites in the structure's order.", "Spin–orbit coupling is left out, which can move the gradients at and beside U. In our tests it moved some heavy elements' by next to nothing, and Bi's in Bi₂Se₃ by over half.", "The remaining notes are on the crystal's structure and ground state.", "A partly filled 5f shell has several states in r²SCAN, and a calculation can end in one that is up to 0.1 eV per atom above the lowest, with another gap and another ranking of the magnetic orders. In our tests against measurement, r²SCAN bound U₂N₃ too strongly, by 0.12 to 0.15 eV per atom, though it had UN's formation energy right.", "The ground state's moments on uranium are the spins alone, without the orbital moments that spin–orbit coupling brings. The real moments on uranium, and their order, may be quite different, or they may vanish.", "r²SCAN puts the filled 5f levels of uranium too high and the empty ones too low, so the real gap may be much wider than r²SCAN's.", "The ground state's two gaps alone don't show whether spin–orbit coupling has inverted the bands.", "With spin–orbit coupling a gap in r²SCAN is usually too narrow, unless the bands are inverted, so it needn't be nearer the real one than the gap without.", "r²SCAN can choose the wrong magnetic order, or give one to a crystal that really has none."], "caution": "The crystal's structure or ground state is in some doubt; see the notes after the results.", "structure": {"cell": {"a": 6.865, "c": 16.791}, "sites": [["Na", "3a", 0, 0, 0], ["Na", "9e", 0.5, 0, 0], ["Sc", "3b", 0, 0, 0.5], ["U", "9d", 0.5, 0, 0.5], ["N", "6c", 0, 0, 0.2297], ["N", "18h", 0.1603, 0.8397, 0.1055]], "relaxed_in": "r²SCAN", "starting_structure": "a calculated one from the Alexandria database"}, "values": {"sites": {"Na1": {"Vzz_1e21_V_per_m2": -0.89, "asymmetry": 0.01, "Vzz_axis": "at 37° to its shortest bond (to N)", "isotope": "23Na", "quadrupole_coupling_size_MHz": 2.23, "highest_NQR_line_MHz": 1.11}, "Na2": {"Vzz_1e21_V_per_m2": -0.81, "asymmetry": 0.19, "isotope": "23Na", "quadrupole_coupling_size_MHz": 2.04, "highest_NQR_line_MHz": 1.03}, "Sc": {"Vzz_1e21_V_per_m2": 4.2, "asymmetry": 0.22, "isotope": "45Sc", "quadrupole_coupling_size_MHz": 22.3, "highest_NQR_line_MHz": 4.76}, "U": {"Vzz_1e21_V_per_m2": null}, "N1": {"Vzz_1e21_V_per_m2": 1.53, "asymmetry": 0.38, "isotope": "14N", "quadrupole_coupling_size_MHz": 0.757, "highest_NQR_line_MHz": 0.64}, "N2": {"Vzz_1e21_V_per_m2": 1.52, "asymmetry": 0.11, "isotope": "14N", "quadrupole_coupling_size_MHz": 0.753, "highest_NQR_line_MHz": 0.585}}}, "ground_state": {"method": "r²SCAN", "program": "dft", "energy_above_hull_meV_per_atom": 13, "magnetic_order": "ferromagnetic", "kind_of_order_is_decided_in_this_method": false}, "notes_on_the_results": {"notes": ["In 10²¹ V/m², Vzz comes out as +78.1 (asymmetry 0.31) at U. That isn't given as a value, since the f shell may be partly filled, and this calculation can't be relied on for which of its orbitals are filled.", "The gradients are those of the magnetic state, whose order, uneven filling of the orbitals or slight distortion can give a site a gradient or an asymmetry that the structure's symmetry forbids. Where it makes a site's atoms differ, the largest is given. Vzz runs from −0.81 to −0.63 at Na2 and from +1.36 to +1.52 at N2. An NQR line leaves out the hyperfine field of that order, which would split it.", "The remaining notes are on the crystal's structure and ground state.", "The magnetic order is undecided, since an order that lay near or below parallel spins in rougher runs has no final run on this structure.", "A distortion to a lower symmetry strains the crystal by up to 0.9% and shifts atoms by up to 0.05 Å, which is averaged out in the structure that is given."]}, "run_times": {"this_property": ["r²SCAN single point with electric field gradients (32 atoms, 96 k-points, spin-polarised): 5.6 min on 4 vCPUs (Intel Xeon)."]}}